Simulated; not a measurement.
{"series": "Knocking atoms off Si(100)-(2×1), with one H on each dimer atom, then modified (H replaced by Cl: 8 in the cell, or 6.8 per nm²), along the normal", "what_changes": "the kicked atoms", "about": "These values are gathered from the members' own records, and the series may have further members that aren't given here. A pair of members is compared in the methods that have both. The methods disagree on it if two put it in opposite orders, each by more than any stated margin, and it's otherwise too close to tell if one is within that margin. Signs are counted likewise. A percentage is null where the mean size is within the margin. Agreement between methods doesn't show that they're right.", "quantities": [{"quantity": "the least kick that takes it off, in eV", "methods_and_checks": ["Molecular dynamics in r²SCAN in VASP, on few k-points, with each threshold found to within 3%. Where surfaces are compared, each has one site, chosen for its few bonds to the host, and beside a foreign atom if any is. It needn't be the easiest site. A group's atoms all get the same velocity, and the threshold for a recoil of just one of them could be quite different. A sample was searched again in other functionals. Three thresholds in r²SCAN were checked against electron-beam damage. A threshold's largest part is the energy to free an atom, which was checked by 24 elements' cohesive energies, without zero-point or spin–orbit terms. In r²SCAN those are a mean of 0.36 eV (6%) off, and the differences between elements 0.51 eV (25%), of which 94% have the right sign. The three thresholds meet the marks that were set beforehand, but those differences miss theirs, of 20%, so a comparison between elemental solids is rough."], "members": [{"member": "Cl from atom 72, with 1 bond to Si", "r²SCAN": 5.02}, {"member": "SiCl from atom 64, with 3 bonds to Si", "r²SCAN": 9.29}]}, {"quantity": "the frozen removal energy, in eV", "methods_and_checks": ["In VASP, on few k-points. The energy to take the kicked atoms far away with every atom frozen, theirs and the slab's, as single points on the r²SCAN structure. The slab and the free atoms are each neutral, and each the lowest that a few starting spins led to. The other methods start from r²SCAN's electronic states, and only rVV10 has long-range dispersion. Nothing relaxes, so it's more than a desorption energy. It can't be measured."], "members": [{"member": "Cl from atom 72, with 1 bond to Si", "r²SCAN": 4.07, "r²SCAN+rVV10": 4.19, "PBEsol": 4.33, "RPBE": 3.78, "HSE06": 4.06}, {"member": "SiCl from atom 64, with 3 bonds to Si", "r²SCAN": 6.24, "r²SCAN+rVV10": 6.5, "PBEsol": 6.16, "RPBE": 5.38, "HSE06": 6.27}], "agreement": {"margin": 0.1, "all methods": {"on_each_member's_sign": {"agree": 2, "disagree": 0}, "on_each_pair's_order": {"agree": 1, "disagree": 0}}, "r²SCAN+rVV10 against r²SCAN": {"on_each_member's_sign": {"agree": 2, "disagree": 0}, "on_each_pair's_order": {"agree": 1, "disagree": 0}, "mean_difference": 0.19, "mean_absolute_difference_as_percent_of_the_mean_size": 3.7, "mean_absolute_difference_in_changes_between_members_as_percent_of_their_mean_size": 6.5}, "PBEsol against r²SCAN": {"on_each_member's_sign": {"agree": 2, "disagree": 0}, "on_each_pair's_order": {"agree": 1, "disagree": 0}, "mean_difference": 0.09, "mean_absolute_difference_as_percent_of_the_mean_size": 3.3, "mean_absolute_difference_in_changes_between_members_as_percent_of_their_mean_size": 15.7}, "RPBE against r²SCAN": {"on_each_member's_sign": {"agree": 2, "disagree": 0}, "on_each_pair's_order": {"agree": 1, "disagree": 0}, "mean_difference": -0.575, "mean_absolute_difference_as_percent_of_the_mean_size": 11.2, "mean_absolute_difference_in_changes_between_members_as_percent_of_their_mean_size": 26.3}, "HSE06 against r²SCAN": {"on_each_member's_sign": {"agree": 2, "disagree": 0}, "on_each_pair's_order": {"agree": 1, "disagree": 0}, "mean_difference": 0.01, "mean_absolute_difference_as_percent_of_the_mean_size": 0.4, "mean_absolute_difference_in_changes_between_members_as_percent_of_their_mean_size": 1.8}}}]}